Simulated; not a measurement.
{"formula": "C8H8N8S2Zn", "space_group": "P-1", "property": "Bader charges", "method": {"name": "r²SCAN+rVV10, with Bader's analysis of the density", "program": "our DFT code", "known_error": "In our tests on over 100 crystals, our DFT code's and VASP's mean charges of an element differed by 0.01 e in the median, and by about 0.3 e at most, in perchlorates, where our DFT code's match a calculation with all the electrons."}, "notes": ["Sites are numbered by element in the order of the structure's list, and are given only where an element's atoms differ by 0.05 e or more.", "A Bader charge is not an oxidation state: in a salt it's usually smaller, and in an alloy it also counts how the atoms share the space.", "Our own script averages the atoms' charges, and gives any maximum of the density on a bond between two like atoms of a non-metal or metalloid to those atoms.", "The remaining notes are on the crystal's structure and ground state.", "In a crystal of molecules, the gap in r²SCAN+rVV10 was typically 35 to 45% narrower than by G₀W₀ in our tests."], "caution": "The crystal's structure or ground state is in some doubt; see the notes after the results.", "structure": {"cell": {"a": 8.614, "b": 8.776, "c": 8.887, "alpha": 83.86, "beta": 71.33, "gamma": 92.27}, "sites": [["Zn", "2i", 0.1451, 0.2445, 0.0775], ["C", "2i", 0.0295, 0.521, 0.2362], ["C", "2i", 0.1628, 0.9649, 0.3033], ["C", "2i", 0.1939, 0.831, 0.9418], ["C", "2i", 0.2119, 0.7806, 0.517], ["C", "2i", 0.2674, 0.1675, 0.3568], ["C", "2i", 0.3997, 0.2084, 0.7564], ["C", "2i", 0.4276, 0.4237, 0.8374], ["C", "2i", 0.3817, 0.7358, 0.5122], ["N", "2i", 0.06, 0.8364, 0.9343], ["N", "2i", 0.1218, 0.4443, 0.1543], ["N", "2i", 0.1922, 0.1155, 0.2567], ["N", "2i", 0.2179, 0.9297, 0.4257], ["N", "2i", 0.2851, 0.058, 0.4619], ["N", "2i", 0.3395, 0.2846, 0.8813], ["N", "2i", 0.4618, 0.5635, 0.3058], ["N", "2i", 0.5184, 0.2981, 0.6444], ["H", "2i", 0.1012, 0.8824, 0.2555], ["H", "2i", 0.1493, 0.6967, 0.4695], ["H", "2i", 0.1397, 0.787, 0.6415], ["H", "2i", 0.3074, 0.2869, 0.3508], ["H", "2i", 0.3599, 0.0941, 0.7434], ["H", "2i", 0.4054, 0.5159, 0.9113], ["H", "2i", 0.3682, 0.6325, 0.5963], ["H", "2i", 0.4487, 0.8277, 0.5448], ["S", "2i", 0.096, 0.3751, 0.6508], ["S", "2i", 0.3767, 0.8311, 0.9533]], "relaxed_in": "r²SCAN+rVV10", "starting_structure": "a measured one from the Crystallography Open Database"}, "values": {"mean_charges_e": {"Zn": 1.32, "C": 0.75, "N": -1.11, "H": 0.14, "S": 0.23}, "charges_of_unlike_sites_e": {"C1": 0.51, "C2": 1.09, "C3": 0.5, "C4": 0.34, "C5": 1.07, "C6": 1.11, "C7": 1.07, "C8": 0.35, "N1": -1.47, "N2": -1.47, "N3": -1.34, "N4": -0.91, "N5": -0.75, "N6": -1.34, "N7": -0.73, "N8": -0.9, "H1": 0.2, "H2": 0.12, "H3": 0.09, "H4": 0.16, "H5": 0.18, "H6": 0.16, "H7": 0.11, "H8": 0.1}, "mean_basin_volumes_Å3": {"Zn": 11.5, "C": 9.1, "N": 15.2, "H": 5.7, "S": 30.8}}, "ground_state": {"method": "r²SCAN+rVV10", "program": "our DFT code", "energy_above_hull_meV_per_atom": 228, "magnetic_order": "none"}, "notes_on_the_results": {"notes": ["The remaining notes are on the crystal's structure and ground state.", "The crystal's relaxation moved far from the starting structure.", "Its volume ends 7% smaller and its cell's c ends 11% shorter than in the measured structure from which it began. The calculation leaves out thermal and zero-point expansion."]}, "run_times": {"this_property": ["Our DFT code, r²SCAN+rVV10 single point with Bader charges (54 atoms, 72 k-points): 55 s on 16 vCPUs (Intel Xeon)."]}}